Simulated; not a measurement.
{"material": "amorphous LaAlO₃", "defect": "holes trapped by the film itself, singly and as a closed-shell pair", "method": "These results are calculated by density functional theory, in the hybrid HSE06 unless a key names another functional. The film is modelled by 6 periodic cells, with no surface, which were chosen from 8 for a low energy and a wide gap. First the learned potential PET-MAD-S 1.6 quenched them from the melt at about 60 K/ps, with springs to keep hot anions from pairing. r²SCAN then aged each by keeping whichever of over 100 local disturbances lowered it, and r²SCAN+rVV10 relaxed it to zero stress. Plain r²SCAN then relaxed its atoms once more. Each site is one cell, with the deepest trap that was found in it at each charge. A pair can lie elsewhere than a single carrier, or switch several bonds, so U needn't be one trap's. Our plane-wave PAW DFT code relaxed each charge at fixed volume and spin, first in r²SCAN (500 eV) from distorted starts and from the neighbouring charges' structures, and then in HSE06 (450 eV) from the best of those, at the k-point (¼, ¼, ¼), with Γ too for the band edges. Spin–orbit coupling and zero-point motion are left out. Charged cells have Kumagai and Oba's correction, and vertical levels that of Gake et al., both in our own code, with the film's dielectric constants from perturbation theory in r²SCAN, at Γ in one to three of its cells.", "known_error": "In our tests, mostly on vacancies, H and main-group guests in oxides and nitrides, a site's thermodynamic level in HSE06 moved by 0.05 eV in VASP at the same structures (root mean square), by 0.2 in a cell four times as large, and by 0.2 with 60% more starts, which moved a mean of six sites by 0.1. Most hardly moved, and a few by 1 eV or more. Those starts moved HSE06's vertical levels by 0.4 eV, and formation energies in both HSE06 and r²SCAN by 0.2, apart from two sites in Si₃N₄. Where we compared them, HSE06's gaps of such cells lay from about 1.5 eV under measured ones (SiO₂ and AlN) to about 1 over (Nb₂O₅), so whether a level near an edge is in a real film's gap isn't settled.", "check_against_measurements": "In HSE06, eleven vertical levels in amorphous oxides were 0.9 eV from measured absorption, photoemission and detrapping energies (root mean square), which misses our bar of 0.6, though an absorption also has the attraction that these leave out. The error in a change was 1.2 eV, against 2.1 for predicting none. HSE06's thermodynamic levels in two silicate glasses failed against redox potentials in melts: under 80% of pairs were in order, and changes were worse than predicting none. A melt compensates each charge and these cells don't, and the errors follow the defect's charge, by about 1 eV for each unit.", "definitions": "A level is the Fermi level at which two relaxed charges are equal in energy, whatever barrier lies between them. A vertical level keeps the atoms of its first charge, and has no attraction between electron and hole. Each method's edges are its own highest filled and lowest empty levels of the same cell with nothing added. They can be tail states, and they and the film's own traps can lie on the miscoordinated atoms that a fast quench leaves. U is the level at which a charge gains an electron less that at which it loses one. A carrier counts as spread if under about half of it lies in a sphere of 15 atoms' volume. So small a cell can't hold a shallow, hydrogen-like state. A state with no unpaired electron is spin-restricted. Each method has its own state of each charge, which is the lowest that it found, except that one with a spread carrier has to be 0.7 eV lower to count. Charges that weren't tried can be lower, as the film itself can trap further carriers. A bond is any contact within 0.45 Å of the covalent radii's sum that no third atom bridges at over 80°.", "charges_tried": ["+2", "+1", "0"], "sites": 6, "levels": [{"charges": "+2/+1", "above_valence_edge_in_hse06_ev": {"mean": 1.54, "standard_deviation": 0.11, "sites": 6}, "below_conduction_edge_in_hse06_ev": {"mean": 3.73, "standard_deviation": 0.06, "sites": 6}, "above_valence_edge_by_site_in_hse06_ev": [1.52, 1.66, 1.63, 1.61, 1.44, 1.38], "above_valence_edge_in_r2scan_ev": {"mean": 0.56, "standard_deviation": 0.14, "sites": 6}}, {"charges": "+1/0", "above_valence_edge_in_hse06_ev": {"mean": 0.91, "standard_deviation": 0.12, "sites": 6}, "below_conduction_edge_in_hse06_ev": {"mean": 4.36, "standard_deviation": 0.13, "sites": 6}, "above_valence_edge_by_site_in_hse06_ev": [0.85, 1.15, 0.84, 0.88, 0.82, 0.92], "above_valence_edge_in_r2scan_ev": {"mean": 0.2, "standard_deviation": 0.08, "sites": 6}}, {"charges": "+2/0", "above_valence_edge_in_hse06_ev": {"mean": 1.22, "standard_deviation": 0.1, "sites": 6}, "below_conduction_edge_in_hse06_ev": {"mean": 4.04, "standard_deviation": 0.08, "sites": 6}, "above_valence_edge_by_site_in_hse06_ev": [1.18, 1.4, 1.23, 1.25, 1.13, 1.15], "above_valence_edge_in_r2scan_ev": {"mean": 0.38, "standard_deviation": 0.1, "sites": 6}}], "vertical_levels": [{"from_charge": "+1", "to_charge": "0", "above_valence_edge_in_hse06_ev": {"mean": 2.68, "standard_deviation": 0.22, "sites": 6}, "below_conduction_edge_in_hse06_ev": {"mean": 2.59, "standard_deviation": 0.23, "sites": 6}, "above_valence_edge_by_site_in_hse06_ev": [2.5, 2.83, 2.83, 2.54, 2.96, 2.41]}], "u_by_charge_in_hse06_ev": {"+1": {"mean": -0.63, "standard_deviation": 0.13, "sites": 6}}, "states_in_hse06": [{"charge": "+2", "sites_by_where_its_carriers_lie": {"bound": 6}, "sites_where_it_is_the_lowest_of_the_charges_tried_somewhere_in_the_gap": 6, "sites_by_unpaired_electrons": {"0": 6}, "sites_with_a_new_bond_between_anions": {"O–O": 6}}, {"charge": "+1", "sites_by_where_its_carriers_lie": {"bound": 6}, "sites_where_it_is_the_lowest_of_the_charges_tried_somewhere_in_the_gap": 0, "sites_by_unpaired_electrons": {"1": 6}, "sites_by_element_with_most_spin": {"O": 6}}, {"charge": "0", "sites_where_it_is_the_lowest_of_the_charges_tried_somewhere_in_the_gap": 6, "sites_by_unpaired_electrons": {"0": 6}}], "film": {"cells": 6, "atoms_in_a_cell": {"Al": 21, "La": 21, "O": 63}, "atoms_of_all_its_cells_by_number_of_bonds_in_r2scan": {"Al": {"4": 109, "5": 17}, "La": {"5": 3, "6": 33, "7": 62, "8": 23, "9": 5}, "O": {"3": 127, "4": 239, "5": 12}}, "density_in_r2scan_rvv10_g_per_cm3": 4.96, "static_dielectric_constant_in_r2scan": 16.1, "electronic_dielectric_constant_in_r2scan": 3.51, "gap_in_hse06_ev": 5.27, "gap_in_r2scan_ev": 4.18}, "run_times": ["a batch of r²SCAN relaxations in our DFT code, 58 runs (105 atoms): 17 to 658 s each on 16 vCPUs (AMD EPYC, Intel Xeon).", "a batch of r²SCAN single points in our DFT code, 6 runs (105 atoms): 11 to 14 s each on 16 vCPUs (AMD EPYC).", "a batch of HSE06 relaxations in our DFT code, 36 runs (105 atoms): 76 to 4,911 s each on 16 vCPUs (AMD EPYC).", "a batch of HSE06 single points in our DFT code, 12 runs (105 atoms): 31 to 499 s each on 16 vCPUs (AMD EPYC)."]}